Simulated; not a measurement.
{"formula": "FeCuSb", "space_group": "P4/nmm", "property": "surface energy and work function", "of": {"face": "(0 0 1)", "termination": "Sb, with Cu at 0.17 Å beneath it as cut"}, "method": {"name": "r²SCAN on a slab", "program": "dft", "known_error": "In our r²SCAN tests on four faces of Fe and Ni, work functions were 0.25 to 1.0 eV too low, and Fe's mean surface energy matched measurement; other magnets' are untested."}, "notes": ["The slab was started in the crystal's magnetic order, and no other was tried at the face.", "The surface stress is rough: in our test on one face of a metal, it went from 0.8 to 1.9 N/m with the mesh and the thickness.", "The moments are sizes, for each element's outermost atoms, however deep those lie. Each is within a sphere whose radius is about 0.4 of its atom's shortest bond, so a change in that bond at the face changes the value by that alone.", "The cut breaks 13.3 Cu–Sb (2.67 Å) bonds per nm², for the two new faces together.", "The slab is bare and stoichiometric. A learned potential (PET-OMat) chose its cut and starting positions, from which r²SCAN relaxed it. A reconstruction may have been missed, and no other thickness was tried.", "The values leave out spin–orbit coupling.", "The remaining notes are on the crystal's structure and ground state.", "r²SCAN puts the magnetic metals Cr, Fe and Co too low in energy beside many of their compounds, so one that has been made can seem unstable, most of all where that element is among its competing phases.", "In square sheets of Fe in tetrahedra, r²SCAN gives moments that are too large, and often a gap. Real crystals with such sheets are mostly metals, with smaller moments or, as in FeSe and LiFeAs, no magnetic order.", "r²SCAN can give a metal moments that are too large, or that the real one lacks, and can choose the wrong order."], "values": {"surface_energy_J_per_m2": 0.46, "work_function_eV": 4.7, "tensile_surface_stress_averaged_over_directions_N_per_m": 2.0, "outer_atoms_move_out_from_slab_middle_A": {"Sb": 0.13}, "moment_within_spheres_of_topmost_atoms_μB": {"Fe": 2.86}, "their_moment_within_spheres_in_the_crystal_μB": {"Fe": 2.81}}, "structure": {"origin_choice": 2, "cell": {"a": 3.874, "c": 6.372}, "sites": [["Fe", "2a", 0.75, 0.25, 0], ["Cu", "2c", 0.25, 0.25, 0.2771], ["Sb", "2c", 0.25, 0.25, 0.6965]], "relaxed_in": "r²SCAN", "starting_structure": "a calculated one from the Materials Cloud three-dimensional crystals database, as copied in the data set Massive Atomic Diversity", "slab": {"atoms": 12, "thickness_A": 12.7, "surface_cell": {"a": 3.87, "b": 3.87, "gamma": 90.0}}}, "ground_state": {"method": "r²SCAN", "program": "dft", "energy_above_hull_meV_per_atom": 45, "magnetic_order": "ferromagnetic"}, "run_times": {"this_property": ["The learned potential PET-OMat, first guess at the structure, which DFT may not use (6 atoms): 9 s on 4 vCPUs (AMD EPYC).", "The learned potential PET-OMat, screening and relaxations of candidate slabs, 3 runs (at most 96 atoms): from 29 s (1 face) to 83 s (12 faces) on 16 vCPUs (Intel Xeon), summing to 2.4 min.", "r²SCAN relaxation in a fixed cell, 5 runs (spin-polarised, cell with vacuum): from 17 s (12 atoms, 100 k-points, 4 steps) to 3.5 min (36 atoms, 30 k-points, 5 steps) on 16 vCPUs (AMD EPYC), summing to 7.1 min.", "r²SCAN single point, 9 runs (spin-polarised): from 16 s (6 atoms, 2,156 k-points) to 5.9 min (36 atoms, 70 k-points, cell with vacuum) on 16 vCPUs, summing to 13 min.", "Together these used 5.9 vCPU-hours.", "These runs were for 5 cuts of its faces together."]}}